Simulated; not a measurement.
{"formula": "YbPtSb", "space_group": "F-43m", "property": "surface energy and work function", "of": {"face": "(1 1 0)", "termination": "YbPtSb, with YbPtSb at 2.32 Å beneath it as cut"}, "method": {"name": "r²SCAN on a slab", "program": "dft", "known_error": "In our r²SCAN tests on four faces of Fe and Ni, work functions were 0.25 to 1.0 eV too low, and Fe's mean surface energy matched measurement; other magnets' are untested."}, "notes": ["The slab was started in the crystal's magnetic order, and no other was tried at the face.", "Its f electrons can settle in other orbitals than the crystal's, which isn't checked directly. In our tests that moved a metal's surface energy by about 0.1 J/m², and made an oxide's far too high.", "The surface stress is rough: in our test on one face of a metal, it went from 0.8 to 1.9 N/m with the mesh and the thickness.", "The moments are sizes, for each element's outermost atoms, however deep those lie. Each is within a sphere whose radius is about 0.4 of its atom's shortest bond, so a change in that bond at the face changes the value by that alone.", "The cut breaks 13.1 Yb–Sb (3.28 to 3.29 Å), 6.6 Pt–Sb (2.84 Å) and 6.6 Yb–Pt (2.85 Å) bonds per nm², for the two new faces together.", "The slab is bare and stoichiometric. A learned potential (PET-OMat) chose its cut and starting positions, from which r²SCAN relaxed it. A reconstruction may have been missed, and no other thickness was tried.", "The values leave out spin–orbit coupling.", "The remaining notes are on the crystal's structure and ground state.", "r²SCAN binds trivalent Yb too weakly, by about 0.6 eV for each Yb atom beyond its usual error, and divalent YbCl₂ by 0.4, in our tests against measurement. It also puts Yb's filled 4f levels too high, which narrows the gap of a compound of divalent Yb or closes it.", "r²SCAN can give a metal moments that are too large, or that the real one lacks, and can choose the wrong order."], "caution": "Some of these results are doubtful; see the notes after them.", "values": {"surface_energy_J_per_m2": 1.04, "work_function_eV": 3.66, "tensile_surface_stress_averaged_over_directions_N_per_m": 1.1, "outer_atoms_move_out_from_slab_middle_A": {"Sb": 0.03, "Pt": -0.21, "Yb": 0.07}, "moment_within_spheres_of_topmost_atoms_μB": {"Yb": 0.29}, "their_moment_within_spheres_in_the_crystal_μB": {"Yb": 0.51}}, "structure": {"cell": {"a": 6.568}, "sites": [["Yb", "4a", 0, 0, 0], ["Pt", "4c", 0.25, 0.25, 0.25], ["Sb", "4b", 0.5, 0.5, 0.5]], "relaxed_in": "r²SCAN", "starting_structure": "a calculated one from the Materials Project", "slab": {"atoms": 30, "thickness_A": 11.6, "surface_cell": {"a": 8.03, "b": 8.05, "gamma": 109.5}}}, "ground_state": {"method": "r²SCAN", "program": "dft", "energy_above_hull_meV_per_atom": 5, "magnetic_order": "antiferromagnetic", "kind_of_order_is_decided_in_this_method": false}, "notes_on_the_results": {"notes": ["Those differ slightly, which adds to the error of any difference between the runs, and can by itself fail a check.", "The remaining notes are on the crystal's structure and ground state.", "The crystal lies 5 meV per atom above another structure of this formula, one built by analogy with a form of CaPtSb, in space group Pnma.", "The magnetic order is undecided, since the states that were compared may fill their orbitals differently."]}, "run_times": {"this_property": ["The learned potential PET-OMat, first guess at the structure, which DFT may not use (6 atoms): 12 s on 4 vCPUs (Intel Xeon).", "The learned potential PET-OMat, screening and relaxations of candidate slabs, 3 runs (at most 96 atoms): from 25 s (1 face) to 1.7 min (8 faces) on 16 vCPUs (AMD EPYC), summing to 2.6 min.", "r²SCAN relaxation in a fixed cell, 2 runs (spin-polarised, cell with vacuum): 6.6 min (30 atoms, 25 k-points, 6 steps) and 10 min (48 atoms, 16 k-points, 5 steps) on 16 vCPUs (Intel Xeon).", "r²SCAN single point, 5 runs (spin-polarised): from 74 s (6 atoms, 1,372 k-points) to 16 min (48 atoms, 36 k-points, cell with vacuum) on 16 vCPUs (Intel Xeon), summing to 38 min.", "r²SCAN relaxation in a fixed cell, with its SCF unconverged, 2 runs (spin-polarised, cell with vacuum): 4.2 min (12 atoms, 64 k-points) and 34 min (24 atoms, 32 k-points) on 16 vCPUs (Intel Xeon).", "r²SCAN relaxation in a fixed cell (12 atoms, 64 k-points, spin-polarised, cell with vacuum, 5 steps): 18 min on 16 vCPUs (Intel Xeon).", "r²SCAN relaxation in a fixed cell (24 atoms, 32 k-points, spin-polarised, cell with vacuum, 6 steps): 2.6 h on 32 vCPUs (Intel Xeon).", "r²SCAN single point, 2 runs (spin-polarised): 17 min (12 atoms, 144 k-points, cell with vacuum) and 32 min (6 atoms, 1,296 k-points) on 16 vCPUs (Intel Xeon).", "r²SCAN single point (24 atoms, 72 k-points, spin-polarised, cell with vacuum): 2.4 h on 32 vCPUs (Intel Xeon).", "r²SCAN single point, with its SCF unconverged (24 atoms, 72 k-points, spin-polarised, cell with vacuum): 89 min on 16 vCPUs (Intel Xeon).", "Together these used 228 vCPU-hours.", "These runs were for 4 cuts of its faces together."]}}